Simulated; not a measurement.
{"formula": "Ta3Nb4Mo2", "space_group": "C2/m", "property": "plasma frequency and Fermi velocity", "method": {"name": "r²SCAN", "program": "The DFT code and BoltzTraP2 26.3.1", "known_error": "In our tests on 28 metals, its plasma frequencies missed the measured ones by 13% in the median and were mostly too high, most of all in the magnets Fe and FeSn, at 1.7 and 2.6 times the measured."}, "notes": ["BoltzTraP2 interpolated the bands from 16188 irreducible k-points. The sums over the Fermi surface are at 300 K, without spin–orbit coupling. The plasma frequency is Drude's, unscreened. All electrons are taken to have one mean free path λ, which isn't calculated. Correlations that make electrons heavier are left out."], "structure": {"cell": {"a": 13.929, "b": 3.244, "c": 7.308, "beta": 108.46}, "sites": [["Ta", "2a", 0, 0, 0], ["Ta", "4i", 0.1117, 0, 0.6784], ["Nb", "4i", 0.2192, 0, 0.3257], ["Nb", "4i", 0.4431, 0, 0.6651], ["Mo", "4i", 0.3309, 0, 0.9986]], "relaxed_in": "r²SCAN", "starting_structure": "a calculated one from the Alexandria database"}, "values": {"plasma_frequency_eV": 6.71, "rms_fermi_velocity_1e5_m_per_s": 5.31, "resistivity_times_mean_free_path_1e-16_ohm_m2": 6.25, "lowest_plasma_frequency_eV": 5.88, "highest_plasma_frequency_eV": 7.83, "resistivity_times_mean_free_path_along_best_axis_1e-16_ohm_m2": 4.5, "resistivity_times_mean_free_path_along_worst_axis_1e-16_ohm_m2": 7.97}, "ground_state": {"method": "r²SCAN", "program": "dft", "energy_above_hull_meV_per_atom": 38, "magnetic_order": "none"}, "notes_on_the_results": {"notes": ["The plasma frequency is 7.83 eV along b, 6.26 at 5° from c and 5.88 at 5° from the normal to the bc plane, with a root mean square of 6.71. On their own k-mesh, these sums have 1.06 states per eV and atom at the Fermi level.", "The resistivity times λ is 4.50 × 10⁻¹⁶ Ω m² along b, 7.54 at 7° from c and 7.97 at 7° from the normal to the bc plane, with a harmonic mean of 6.25."]}, "run_times": {"this_property": ["r²SCAN single point with band energies, 28 runs (9 atoms, 288 k-points): from 12 s (bands at 144 k-points) to 31 s (bands at 1,349 k-points) on 16 vCPUs (AMD EPYC), summing to 10 min.", "BoltzTraP2, band interpolation and Boltzmann transport, 4 runs (9 atoms): from 8 s (12 bands, 352 irreducible k-points) to 46 s (13 bands, 2,646 irreducible k-points) on 4 vCPUs (AMD EPYC), summing to 76 s.", "BoltzTraP2, band interpolation and Boltzmann transport, 2 runs (9 atoms, 13 bands): 2.5 min (7,453 irreducible k-points) and 15 min (16,188 irreducible k-points) on 32 vCPUs (AMD EPYC).", "Together these used 12 vCPU-hours."]}}